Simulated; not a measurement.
{"material": "amorphous SiO₂/largely crystalline HfO₂ with an oxide layer of 75% Sn and 25% Nb", "family": "dipole layers between amorphous silica and largely crystalline hafnia", "design": {"dopant": "Sn", "codopant": "Nb", "share": 25}, "added_cations_1e14_per_cm2": {"Nb": 1.81, "Sn": 5.44}, "method": "Learned potentials made this structure. NEP89 quenched the two films, and PET-MAD relaxed them, and then, with every mass set to 25 u, melted the middle of the stack at 5000 K, held it at 3200 K for 4.5 ps, cooled it to 1400 K in 9 ps and then to 100 K, and relaxed it. r²SCAN at 500 eV (PAW, Γ point, dipole correction) then relaxed it for up to 12 steps, towards 0.12 eV/Å. Atoms tagged 0 stayed where the potentials put them, and those tagged 2 moved as one body. The undoped stacks' and crystalline oxides' values were calculated beforehand in the DFT code, with the same PAW files. A threshold shift is the vacuum step of a blank, which is the same stack with a layer of HfO₂, less this stack's.", "check_against_measurements": "This method missed its check: for six elements, differences between mean shifts were 0.32 V off, where 0.25 was allowed and predicting no change gives 0.44. That supports a large change's direction, and not its size. The other quantities are unchecked. No measured shift was compared for Nb. No measured shift was compared for Sn.", "limits": "There is no silicon channel, gate metal or fixed charge, and the layer was put at the interface by hand. The potentials have no explicit long-range electrostatics. PET-MAD's energies favour large dipoles more than r²SCAN's do, so it probably exaggerates differences between layers. The slab's free faces can set its gap. The melt's height is fixed by an assumed volume for each oxide, which the added thickness mostly repeats.", "note": "This is one small glass. Its step scatters from glass to glass by 0.6 to 1.2 V, depending on the layer, so only the mean of many is a prediction. A state's shares are as the DFT code divides it among the atoms, and another division would give other shares.", "zero_of_the_shifts": "The blank only adds HfO₂ to HfO₂, which should shift nothing, yet its vacuum step lies 0.26 ± 0.05 V from that of the stack with no layer, for an unknown cause. So the zero of these shifts is unsure by about that much, and those from the blank were mostly more negative than the measured ones. This layer's mean shift is negative from the blank and positive from the stack with no layer, so the calculation doesn't show which way it moves a threshold.", "threshold_shift_of_all_cells_V": {"mean": -0.129, "standard_error": 0.076, "cells": 112, "mean_from_the_stack_with_no_layer": 0.129}, "r2SCAN": {"vacuum_step_hafnia_less_silica_eV": -0.785, "slab_gap_eV": 2.877, "highest_filled_state_shares": {"Si": 0.0, "O": 0.96, "Hf": 0.01, "Sn": 0.03, "Nb": 0.0}, "lowest_empty_state_shares": {"Si": 0.01, "O": 0.56, "Hf": 0.03, "Sn": 0.37, "Nb": 0.02}, "threshold_shift_V": -0.463, "largest_force_left_eV_per_angstrom": 0.35, "dopants": {"Nb": {"effective_coordination_number": 4.12, "oxygen_bond_angstrom": 1.882, "share_of_its_oxygens_on_Si": 0.56, "share_of_its_oxygens_on_Hf": 0.22}, "Sn": {"effective_coordination_number": 4.54, "oxygen_bond_angstrom": 2.011, "share_of_its_oxygens_on_Si": 0.33, "share_of_its_oxygens_on_Hf": 0.43}}, "Si_O_Si_bridges": 43, "oxygens_on_one_Si": 10, "O_O_bonds": 0}, "structure_from_the_learned_potentials": {"cell_angstrom": [10.5, 10.5, 30.0], "elements": "Si O O O O O O Si O Si O O Si O Si Si O O O O O O O Si O Si Si Si O Si O O Si O Si O O O Si Si O O O O O O Si Si O O O O O O Si Si O O O O O Si Si O O O O Si O Si O Si Hf O O Hf O O Hf Hf Hf O O Hf O O Hf O O O O O O Hf Hf O O Hf O O O O O O O O Hf O O Hf O O Hf Hf O O Hf O O O O O O Hf O Hf O O O Hf O O O Hf Hf Hf Hf O O O O O Hf Hf O O O O O O O O Sn O Sn Nb O O O O Sn Sn O Nb O Sn O Sn O", "tags": "1110101010101110100110010101011000111110100101100001110011010011010000012111122211122211212122121112111211122212212212112221211112122121212122221111111111111111111111111", "positions_angstrom": [[6.72, 2.644, 10.999], [2.058, 10.424, 11.502], [10.321, 5.411, 14.375], [4.388, 4.452, 6.351], [2.639, 7.686, 11.85], [7.135, 4.186, 6.284], [2.559, 2.663, 12.018], [8.097, 5.47, 6.66], [7.572, 1.929, 12.198], [2.338, 1.19, 6.096], [6.353, 1.39, 10.066], [5.652, 2.505, 7.729], [5.602, 7.248, 9.901], [7.015, 6.431, 10.178], [9.781, 5.072, 12.92], [0.326, 8.301, 8.721], [8.142, 8.548, 11.993], [5.387, 7.601, 8.329], [7.51, 8.94, 7.262], [5.544, 1.794, 14.067], [5.051, 6.472, 15.281], [2.685, 3.723, 8.064], [7.8, 0.941, 7.853], [1.445, 3.714, 11.202], [9.202, 10.196, 5.707], [4.99, 0.301, 13.587], [0.176, 9.542, 6.038], [3.184, 6.184, 11.478], [9.549, 5.746, 5.959], [3.061, 1.167, 11.33], [9.572, 6.3, 11.86], [5.148, 8.707, 6.067], [6.307, 1.23, 8.5], [0.181, 9.492, 7.653], [1.67, 8.856, 11.271], [5.411, 3.358, 11.606], [9.571, 8.057, 9.754], [5.747, 8.548, 10.876], [7.357, 5.072, 9.37], [5.132, 10.328, 6.324], [9.623, 5.902, 18.843], [1.743, 5.409, 6.124], [5.978, 4.854, 8.565], [4.333, 6.374, 10.367], [0.517, 6.892, 7.93], [3.351, 1.607, 9.799], [6.296, 6.115, 14.293], [0.481, 6.482, 6.356], [0.49, 7.967, 5.571], [2.345, 2.781, 5.638], [3.814, 0.568, 5.778], [6.167, 9.742, 13.248], [1.603, 8.636, 9.66], [0.218, 3.946, 12.178], [2.765, 4.144, 6.493], [6.256, 7.944, 6.998], [7.655, 3.75, 10.255], [8.37, 4.27, 13.092], [8.501, 5.274, 8.235], [4.355, 0.753, 12.15], [6.557, 0.323, 5.661], [7.849, 10.387, 6.592], [6.562, 8.485, 12.293], [0.232, 8.669, 11.975], [1.267, 0.123, 5.466], [1.111, 2.817, 9.88], [5.297, 0.058, 7.949], [2.272, 2.344, 8.809], [1.971, 1.234, 7.679], [5.749, 4.013, 7.175], [7.004, 6.656, 6.38], [9.457, 7.854, 11.384], [9.954, 2.344, 24.099], [1.86, 9.398, 18.849], [7.129, 5.847, 18.895], [0.446, 5.899, 20.406], [1.826, 2.368, 18.778], [3.556, 4.092, 24.525], [2.113, 7.591, 23.004], [4.704, 5.841, 24.091], [3.09, 4.096, 19.306], [4.434, 5.862, 18.565], [4.358, 9.441, 18.864], [9.952, 5.843, 24.107], [5.954, 5.842, 22.506], [5.996, 0.59, 24.473], [0.479, 2.332, 20.348], [1.824, 3.996, 20.878], [8.804, 7.594, 24.534], [4.313, 2.395, 18.938], [8.807, 0.6, 24.533], [1.869, 0.631, 20.828], [8.805, 4.092, 24.529], [4.702, 9.338, 24.097], [0.534, 9.329, 20.407], [0.703, 9.336, 22.522], [9.835, 0.606, 20.529], [8.35, 0.564, 19.143], [4.584, 7.55, 20.492], [0.747, 4.094, 24.472], [7.086, 7.575, 20.858], [7.134, 4.102, 20.819], [9.725, 9.244, 18.791], [3.231, 9.34, 22.71], [7.176, 9.37, 18.977], [1.86, 7.7, 20.846], [3.11, 7.695, 19.06], [8.483, 2.344, 22.71], [0.747, 0.593, 24.472], [7.369, 7.593, 23.0], [8.946, 0.398, 17.014], [3.555, 7.591, 24.524], [9.954, 9.342, 24.109], [5.769, 5.873, 20.384], [8.482, 9.345, 22.722], [3.228, 5.841, 22.708], [8.4, 4.17, 19.089], [0.71, 2.342, 22.516], [4.612, 4.2, 20.636], [7.12, 0.616, 20.857], [0.702, 5.846, 22.52], [3.234, 2.34, 22.715], [5.996, 4.098, 24.472], [5.78, 2.375, 20.382], [3.556, 0.589, 24.528], [5.729, 9.358, 20.392], [0.724, 2.481, 15.667], [3.265, 7.772, 16.965], [5.994, 4.476, 13.994], [7.37, 0.594, 23.005], [1.962, 5.896, 19.105], [8.481, 5.844, 22.719], [5.995, 7.588, 24.468], [8.359, 7.562, 19.164], [7.367, 4.094, 23.0], [3.23, 0.621, 19.224], [4.702, 2.341, 24.104], [9.84, 4.06, 20.535], [5.956, 2.348, 22.521], [3.879, 10.14, 14.544], [0.746, 7.593, 24.482], [5.956, 9.337, 22.515], [2.118, 4.091, 22.999], [2.119, 0.59, 23.001], [9.821, 7.627, 20.667], [3.627, 5.439, 12.827], [6.165, 7.074, 12.995], [8.43, 7.717, 17.06], [2.865, 4.256, 17.232], [0.977, 10.023, 15.852], [8.314, 2.162, 15.02], [8.919, 4.236, 16.927], [9.546, 2.296, 16.597], [0.368, 7.334, 16.294], [2.496, 2.484, 16.415], [7.294, 2.911, 13.77], [3.473, 3.487, 14.977], [2.099, 5.137, 10.804], [7.198, 2.318, 18.896], [9.661, 2.36, 18.644], [2.835, 9.465, 16.11], [9.357, 6.059, 16.053], [7.735, 6.235, 14.914], [4.45, 5.328, 16.683], [3.246, 0.748, 17.031], [9.99, 9.07, 16.779], [4.636, 0.626, 20.7], [4.249, 3.609, 13.205], [5.738, 4.217, 16.79]]}, "structure_after_r2SCAN": {"cell_angstrom": [10.5, 10.5, 30.0], "elements": "Si O O O O O O Si O Si O O Si O Si Si O O O O O O O Si O Si Si Si O Si O O Si O Si O O O Si Si O O O O O O Si Si O O O O O O Si Si O O O O O Si Si O O O O Si O Si O Si Hf O O Hf O O Hf Hf Hf O O Hf O O Hf O O O O O O Hf Hf O O Hf O O O O O O O O Hf O O Hf O O Hf Hf O O Hf O O O O O O Hf O Hf O O O Hf O O O Hf Hf Hf Hf O O O O O Hf Hf O O O O O O O O Sn O Sn Nb O O O O Sn Sn O Nb O Sn O Sn O", "tags": "1110101010101110100110010101011000111110100101100001110011010011010000012111122211122211212122121112111211122212212212112221211112122121212122221111111111111111111111111", "positions_angstrom": [[6.858, 2.663, 11.042], [2.252, 10.45, 11.497], [10.29, 5.609, 14.354], [4.388, 4.452, 6.351], [2.634, 7.725, 11.831], [7.135, 4.186, 6.284], [2.559, 2.776, 11.995], [8.097, 5.47, 6.66], [7.801, 2.074, 12.229], [2.338, 1.19, 6.096], [6.387, 1.449, 10.08], [5.652, 2.505, 7.729], [5.627, 7.274, 9.898], [7.031, 6.449, 10.159], [9.8, 5.245, 12.882], [0.326, 8.301, 8.721], [8.187, 8.675, 11.955], [5.387, 7.601, 8.329], [7.51, 8.94, 7.262], [5.957, 1.829, 14.19], [5.012, 6.874, 15.089], [2.685, 3.723, 8.064], [7.8, 0.941, 7.853], [1.438, 3.778, 11.188], [9.202, 10.196, 5.707], [5.182, 0.472, 13.684], [0.176, 9.542, 6.038], [3.184, 6.233, 11.471], [9.549, 5.746, 5.959], [3.131, 1.29, 11.392], [9.714, 6.472, 11.818], [5.148, 8.707, 6.067], [6.307, 1.23, 8.5], [0.181, 9.492, 7.653], [1.73, 8.933, 11.24], [5.637, 3.433, 11.79], [9.566, 8.137, 9.733], [5.797, 8.63, 10.784], [7.361, 5.084, 9.365], [5.132, 10.328, 6.324], [10.16, 6.513, 19.023], [1.743, 5.409, 6.124], [5.978, 4.854, 8.565], [4.369, 6.412, 10.4], [0.517, 6.892, 7.93], [3.383, 1.672, 9.826], [6.316, 6.348, 14.252], [0.481, 6.482, 6.356], [0.49, 7.967, 5.571], [2.345, 2.781, 5.638], [3.814, 0.568, 5.778], [6.206, 9.845, 13.133], [1.618, 8.663, 9.638], [0.216, 4.072, 12.169], [2.765, 4.144, 6.493], [6.256, 7.944, 6.998], [7.709, 3.766, 10.215], [8.319, 4.586, 12.964], [8.501, 5.274, 8.235], [4.383, 1.064, 12.363], [6.557, 0.323, 5.661], [7.849, 10.387, 6.592], [6.6, 8.586, 12.209], [0.272, 8.868, 11.918], [1.267, 0.123, 5.466], [1.109, 2.851, 9.872], [5.297, 0.058, 7.949], [2.272, 2.344, 8.809], [1.971, 1.234, 7.679], [5.749, 4.013, 7.175], [7.004, 6.656, 6.38], [9.514, 8.007, 11.363], [10.515, 2.987, 24.25], [2.444, 9.982, 19.009], [7.653, 6.472, 19.091], [0.993, 6.507, 20.553], [2.363, 3.022, 18.841], [4.117, 4.736, 24.677], [2.674, 8.234, 23.155], [5.265, 6.484, 24.243], [3.671, 4.73, 19.416], [4.922, 6.533, 18.864], [4.927, 10.026, 19.05], [10.513, 6.486, 24.259], [6.515, 6.485, 22.658], [6.557, 1.234, 24.624], [1.028, 2.967, 20.461], [2.403, 4.606, 20.987], [9.365, 8.237, 24.685], [4.853, 3.009, 19.099], [9.368, 1.243, 24.685], [2.42, 1.287, 20.949], [9.366, 4.735, 24.68], [5.264, 9.982, 24.249], [1.059, 9.95, 20.51], [1.264, 9.98, 22.673], [10.398, 1.214, 20.596], [8.872, 1.204, 19.256], [5.145, 8.208, 20.777], [1.308, 4.738, 24.623], [7.653, 8.217, 21.013], [7.68, 4.726, 20.974], [10.284, 9.803, 18.81], [3.792, 9.983, 22.861], [7.738, 9.997, 19.135], [2.406, 8.308, 21.009], [3.691, 8.291, 19.367], [9.044, 2.987, 22.861], [1.308, 1.236, 24.623], [7.93, 8.236, 23.152], [9.295, 1.024, 17.1], [4.116, 8.234, 24.676], [10.515, 9.986, 24.26], [6.305, 6.5, 20.569], [9.043, 9.988, 22.874], [3.789, 6.485, 22.86], [8.932, 4.816, 19.251], [1.271, 2.985, 22.668], [5.147, 4.814, 20.792], [7.691, 1.265, 20.997], [1.263, 6.489, 22.671], [3.795, 2.983, 22.866], [6.558, 4.741, 24.624], [6.326, 3.006, 20.54], [4.117, 1.232, 24.68], [6.311, 9.99, 20.566], [1.048, 3.151, 15.924], [3.818, 8.273, 17.194], [6.037, 4.671, 14.126], [7.931, 1.237, 23.157], [2.47, 6.505, 19.211], [9.042, 6.488, 22.87], [6.556, 8.231, 24.619], [8.896, 8.168, 19.319], [7.928, 4.738, 23.151], [3.803, 1.223, 19.395], [5.263, 2.984, 24.256], [10.395, 4.664, 20.69], [6.517, 2.991, 22.673], [4.202, 10.286, 14.742], [1.307, 8.237, 24.633], [6.518, 9.98, 22.666], [2.679, 4.734, 23.151], [2.68, 1.233, 23.152], [10.383, 8.275, 20.801], [3.621, 5.502, 12.838], [6.218, 7.14, 12.842], [8.77, 8.215, 17.218], [3.522, 4.808, 17.189], [1.408, 10.581, 16.201], [8.597, 2.809, 15.085], [9.243, 4.907, 17.067], [9.808, 2.971, 16.688], [0.303, 8.069, 15.657], [2.817, 2.98, 16.642], [7.412, 3.139, 13.774], [3.547, 2.964, 14.809], [2.116, 5.191, 10.779], [7.709, 2.948, 19.022], [10.167, 3.005, 18.739], [3.243, 10.001, 16.432], [9.424, 6.634, 15.904], [7.713, 6.702, 14.914], [4.803, 6.229, 16.868], [3.734, 1.291, 17.232], [10.232, 9.652, 16.752], [5.201, 1.248, 20.862], [4.322, 3.738, 13.256], [6.26, 5.337, 16.903]]}, "run_times": ["melt and quench of 2 cells with the learned potential PET-MAD, 64 runs (169 atoms): 3,264 to 5,570 s each on 4 vCPUs (AMD EPYC, Intel Xeon).", "r²SCAN relaxation, 126 runs (169 atoms): 157 to 1,310 s each on 16 vCPUs (AMD EPYC, Intel Xeon).", "HSE06 single point, 3 runs (169 atoms): 434 to 859 s each on 16 vCPUs (AMD EPYC, Intel Xeon)."]}